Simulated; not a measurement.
{"formula": "FrGa3Cl8", "space_group": "C2/m", "property": "spin–orbit splittings at the band edges", "method": {"name": "r²SCAN with spin–orbit coupling", "program": "dft", "known_error": "In our tests on 11 semiconductors with no atom heavier than tellurium, r²SCAN's split-off energies were typically 5% under the measured ones (in Carrier and Wei, arXiv:cond-mat/0403409), while its gaps are usually too narrow, and its spin splittings have had only one test against measurement (Sakano et al., arXiv:1205.3005)."}, "notes": ["The bands, and so the gap, were made self-consistent with spin–orbit coupling, with no atom moved.", "The crystal has an inversion, which with time reversal keeps every level twofold, so no band's spins are split.", "Coordinates of k are in the reciprocal axes of the conventional cell.", "The remaining notes are on the crystal's structure and ground state.", "Nearly all the compounds of Fr from which the hull is built are copies of like elements' compounds, so a missing competing phase is likelier than usual.", "The gap of a halide in r²SCAN+rVV10 is typically 25 to 35% too narrow, by our tests."], "structure": {"cell": {"a": 9.952, "b": 7.169, "c": 10.629, "beta": 96.63}, "sites": [["Fr", "2a", 0, 0, 0], ["Ga", "2c", 0, 0, 0.5], ["Ga", "4i", 0.4406, 0, 0.7246], ["Cl", "4i", 0.308, 0, 0.5474], ["Cl", "4i", 0.342, 0, 0.8982], ["Cl", "8j", 0.0711, 0.2534, 0.7295]], "relaxed_in": "r²SCAN+rVV10", "starting_structure": "a guess, made by putting other elements into another crystal's structure, with its cell estimated from like compounds, by learned potentials and a fit to DFT's volumes"}, "values": {"r²SCAN_gap_without_the_coupling_eV": 4.41, "r²SCAN_gap_with_the_coupling_eV": 4.41, "valence_top_at": "zone-boundary point k = (0.5, 0.5, −0.5)", "conduction_bottom_at": "near k = (0.36, 0, −0.1)", "valence_spin_splitting_meV": 0, "valence_spin_splitting_coefficient_α_eV_Å": 0, "conduction_spin_splitting_meV": 0, "conduction_spin_splitting_coefficient_α_eV_Å": 0}, "ground_state": {"method": "r²SCAN+rVV10", "program": "dft", "energy_above_hull_meV_per_atom": 49, "magnetic_order": "none"}, "notes_on_the_results": {"notes": ["Without the coupling, neither edge is a threefold level that lies clear of the other bands, so no split-off energy is given."]}, "run_times": {"this_property": ["r²SCAN single point, 2 runs (12 atoms): 21 s (30 k-points) and 54 s (108 k-points) on 4 vCPUs (Intel Xeon).", "r²SCAN single point with band energies, 2 runs (12 atoms, 30 k-points): 15 s (bands at 79 k-points) and 17 s (bands at 51 k-points) on 16 vCPUs (Intel Xeon).", "r²SCAN single point with band energies (12 atoms, 30 k-points, bands at 22 k-points): 28 s on 4 vCPUs (Intel Xeon).", "r²SCAN+SOC single point with band energies (12 atoms, 30 k-points, with a search for the band edges over many further k-points): 9.6 min on 16 vCPUs (Intel Xeon).", "Together these used 2.8 vCPU-hours."]}}